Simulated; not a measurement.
{"formula": "FeSeS", "space_group": "P2_13", "property": "electric field gradients and quadrupole couplings", "method": {"name": "r²SCAN", "program": "dft", "known_error": "In our tests on 74 crystals, 83 quadrupole couplings of various elements lay typically 10% from the measured ones, and within 25% four times in five, though small ones can be far off."}, "notes": ["The gradients are for atoms at rest. Vzz is the tensor's principal value of largest size. A coupling is the size of eQVzz/h, for the isotope's tabulated quadrupole moment Q (Stone, IAEA, INDC(NDS)-0833, 2021)."], "structure": {"cell": {"a": 5.589}, "sites": [["Fe", "4a", 0.2589, 0.2589, 0.2589], ["Se", "4a", 0.629, 0.629, 0.629], ["S", "4a", 0.8677, 0.8677, 0.8677]], "relaxed_in": "r²SCAN", "starting_structure": "a calculated one from the Open Quantum Materials Database"}, "values": {"sites": {"Fe": {"Vzz_1e21_V_per_m2": -3.75, "asymmetry": 0.0}, "Se": {"Vzz_1e21_V_per_m2": 36.2, "asymmetry": 0.0}, "S": {"Vzz_1e21_V_per_m2": 14.1, "asymmetry": 0.0, "Vzz_axis": "along ⟨111⟩ (towards a neighbouring Se)", "isotope": "33S", "quadrupole_coupling_size_MHz": 23.7, "highest_NQR_line_MHz": 11.9}}}, "ground_state": {"method": "r²SCAN", "program": "dft", "energy_above_hull_meV_per_atom": 52, "magnetic_order": "none"}, "notes_on_the_results": {"notes": ["Among the atoms of S, Vzz lies along 4 different directions.", "By Löwdin's projections, S's p orbital along the axis of Vzz holds 1.23 electrons, and the two across it 1.58 each on average. These counts move charge from anions to cations, so they compare only between sites with like neighbours, and to about 0.03 electron. In our tests such counts followed large changes of a gradient, but not always those of about 10%.", "The remaining notes are on the crystal's structure and ground state.", "Another structure of this formula, one from Alexandria in space group P2_1/c, lies 25 meV per atom below the crystal.", "At its size, the gap in r²SCAN is typically 20 to 40% too narrow, by our tests, and can be under half the real one."]}, "run_times": {"this_property": ["r²SCAN single point with electric field gradients (12 atoms, 250 k-points): 17 s on 4 vCPUs (Intel Xeon).", "r²SCAN single point (12 atoms, 250 k-points): 21 s on 4 vCPUs (Intel Xeon).", "Together these used 2.5 vCPU-minutes."]}}